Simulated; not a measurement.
{"formula": "Rb2Cu2TiS4", "space_group": "P4_2/mcm", "property": "point defect", "of": {"defect": "Al on Ti's site"}, "method": {"name": "r²SCAN supercell at one k-point, searched from several starting structures in PBEsol, corrected for its size, and set against HSE06's band edges", "program": "VASP 6.6.1, with our DFT code for the band edges and the permittivity, and pydefect 0.10.1 for the correction", "known_error": "Twenty-four acceptors' levels were 0.26 eV from measured ones on average, and mostly too deep; formation energies were 0.5 eV off for Schottky and Frenkel pairs, nearly all in halides, and a like calculation of neutral oxygen vacancies was 0.8 eV off."}, "notes": ["Charges from +1 to −1 were calculated, in a supercell of 72 atoms whose images lie 11.2 Å apart. There, at one mean-value k-point, away from Γ, VASP relaxed eight defect structures with PBEsol, and then, with r²SCAN, the best at each charge that the defect held. A relaxation stops, often at its first step in the second functional, once it is predicted to gain under 4 meV more in the first or 8 meV in the second, and that gain is counted. One that runs out of steps may have up to 50 meV left. The size correction (after Kumagai and Oba) uses a static permittivity of 7.1 to 8.1 by axis.", "The remaining notes are on the crystal's structure and ground state.", "r²SCAN puts Cu's and Ag's filled d levels too high, so such a compound's gap is typically 0.6 to 1.1 eV too narrow, and can close."], "caution": "Some of these results are doubtful; see the notes after them.", "structure": {"cell": {"a": 5.591, "c": 13.294}, "sites": [["Rb", "4i", 0.2611, 0.2611, 0], ["Cu", "4e", 0, 0.5, 0.25], ["Ti", "2b", 0, 0, 0.25], ["S", "8o", 0.2387, 0.2387, 0.3454]], "relaxed_in": "r²SCAN", "starting_structure": "a measured one from the Crystallography Open Database"}, "values": {"host_band_gap_eV": 2.64, "stable_charges": [0, -1], "further_charges_may_be_stable": true, "transition_levels": [{"charges": "0/-1", "above_valence_band_eV": 0.9, "below_conduction_band_eV": 1.73}], "formation_energy_with_fermi_level_at_valence_band_top_eV": {"0": 0.76, "-1": 1.66}, "formation_energy_with_fermi_level_in_mid_gap_eV": 0.34, "growth_for_these_energies": {"favours_the_defect": "most", "chemical_potentials_from_elements_at_0_K_eV": {"Al": -2.91, "Ti": -4.47}, "in_equilibrium_with": ["solid RbAlS₂ from Alexandria", "solid RbCu₂S₂ (structure by analogy)"]}, "unpaired_electrons": {"0": 1, "-1": 0}}, "ground_state": {"method": "r²SCAN", "program": "our DFT code", "energy_above_hull_meV_per_atom": 0, "magnetic_order": "none"}, "notes_on_the_results": {"notes": ["Aligned by the mean electrostatic potential, HSE06's valence-band top lies 0.61 eV below r²SCAN's, and its conduction-band bottom 0.18 eV above r²SCAN's, whose gap is 1.85 eV with the supercell's settings. Unless it is said below, a deep level stays put while those edges move, so its depth changes by that edge's shift.", "It isn't clear whether one of its orbitals shifts with a band edge from r²SCAN to HSE06, which leaves its donor level (between 2.18 and 2.64 eV below the conduction-band bottom) unsettled.", "At a charge of −1, it has 4 S at 2.25 Å, where Ti had 4 S at 2.27 Å. At a charge of 0, with one unpaired electron and 55% of the atoms' spin on four Cu and two S, it has 4 S at 2.24 Å, where Ti had 4 S at 2.27 Å.", "The following capture's numbers are only for information, and aren't settled, since its level may in truth be shallow. At a charge of 0 the defect can capture an electron from the conduction-band bottom, which frees 1.73 eV. The atoms then move, by 1.2 amu^½ Å in mass-weighted distance, and give 0.16 eV to phonons, so the emission peaks at 1.58 eV. Of that relaxation, 0.10 eV is the correction for the cell's size, mostly for the ions' polarisation beyond it. The motion and its forces are only those within the cell. They relax too little within the cell for the phonons' energy to be told from noise, but by a classical estimate the band is 0.21 eV wide at half its height at 300 K. As it came, that energy is 30 meV, for a Huang–Rhys factor of 5.3, which is only for information. The two states' parabolas cross 4.0 eV up, which is the classical barrier to capture without light. Any error in HSE06's gap passes into these energies.", "These numbers aren't settled, and are only for information. With the Fermi level at the valence-band top, the formation energy came out at 0.91 eV at a charge of +1.", "With the Fermi level less than 0.98 eV below the conduction-band bottom its energy is below zero, so it would form until it had pushed the Fermi level back.", "The depth of the level (0/−1) is nearly all the valence-band top's move to HSE06's and the size correction, so it may in truth be shallow. Only the nearest neighbours are listed, so longer bonds may be left out. HSE06 often makes so wide a gap too narrow, by a few tenths of an eV or, in the widest, by over 2 eV, so levels may lie further from one edge or both than is given, and one just inside the true gap may be missed. The edges' error also passes into the formation energies of charged states, and of those with a shallow or localised carrier."]}, "run_times": {"this_property": ["Our DFT code, r²SCAN single point (18 atoms, 32 k-points): 9 s on 4 vCPUs (AMD EPYC).", "Our DFT code, HSE06 single point with band energies (18 atoms, 32 k-points, bands at 1 k-point): 68 s on 16 vCPUs (Intel Xeon).", "Our DFT code, r²SCAN single point with band energies (18 atoms, 64 k-points, bands at 4 k-points): 28 s on 4 vCPUs (Intel Xeon).", "Our DFT code, r²SCAN DFPT Γ-point phonons, permittivity and Born charges with their ground state (18 atoms, 32 k-points, further k-points of its own for the field's response): 53 s on 16 vCPUs (Intel Xeon).", "pydefect, finite-size charge corrections, 15 runs: 2 to 3 s each on 4 vCPUs (AMD EPYC), summing to 40 s.", "Its runs, timed or not, include those on the perfect crystal, and any on an element, but not those behind its hull of competing phases."]}}